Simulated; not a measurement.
{"formula": "K2CeNb5O15", "space_group": "P4/mbm", "property": "band gap", "method": {"name": "HSE06, without phonons or spin–orbit coupling", "program": "dft", "known_error": "We have no test on such magnets, and in our tests on 44 magnetic insulators of 3d metals HSE06 missed the measured gap by 0.7 eV on average."}, "notes": ["The least direct gap is taken within one spin.", "HSE06's band edges were sought on its k-mesh, at points where the ground state's bands lie at or near their edges, and where its own levels pointed to a narrower gap. So a place that symmetry doesn't fix is usually taken from those bands, and is only rough.", "Coordinates of k are in the reciprocal axes of the conventional cell.", "The remaining notes are on the crystal's structure and ground state.", "r²SCAN+U can choose the wrong magnetic order, or give one to a crystal that really has none."], "caution": "The crystal's structure or ground state is in some doubt; see the notes after the results.", "values": {"band_gap_eV": 1.97, "gap_type": "indirect", "valence_top_at": "Z", "conduction_bottom_at": "near k = (0.25, 0.25, 0)", "least_direct_gap_eV": 2.04, "least_direct_gap_at": "near k = (0.25, 0.25, 0)", "sizes_of_the_largest_moments_within_atomic_spheres_μB": {"Ce": 0.95}}, "structure": {"cell": {"a": 12.607, "c": 3.916}, "sites": [["K", "4g", 0.1708, 0.6708, 0], ["Ce", "2a", 0, 0, 0], ["Nb", "2c", 0, 0.5, 0.5], ["Nb", "8j", 0.0763, 0.214, 0.5], ["O", "2d", 0, 0.5, 0], ["O", "4h", 0.2836, 0.7836, 0.5], ["O", "8i", 0.0791, 0.1925, 0], ["O", "8j", 0.0016, 0.6574, 0.5], ["O", "8j", 0.0602, 0.867, 0.5]], "relaxed_in": "r²SCAN+U (U = 1 eV on Ce)", "starting_structure": "a calculated one from the Materials Project"}, "ground_state": {"method": "r²SCAN+U", "program": "dft", "energy_above_hull_meV_per_atom": 0, "band_gap_eV": 0.58, "magnetic_order": "ferromagnetic", "kind_of_order_is_decided_in_this_method": false}, "notes_on_the_results": {"notes": ["Both edges belong to the majority spin.", "The remaining notes are on the crystal's structure and ground state.", "The magnetic order is undecided, since the lowest states are too close to rank with confidence.", "The gap depends on the order: in r²SCAN+U and on the same k-points, another state, with opposed spins and no net moment, has a gap that is 0.05 eV wider."]}, "run_times": {"this_property": ["HSE06 single point with band energies (46 atoms, 12 k-points, bands at 4 k-points, spin-polarised): 9.8 min on 32 vCPUs (Intel Xeon)."]}}